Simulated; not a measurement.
{"formula": "LiSi2O2(AsO4)", "space_group": "C2/c", "property": "orbital make-up of the electronic states", "method": {"name": "r²SCAN, with Löwdin's projections of the states", "program": "our DFT code", "known_error": "In our tests on 61 crystals, our DFT code and VASP agreed within 0.05 eV on a centre and 1 point on a share nine times in ten, but another choice of orbitals often changes a share by 10 to 60% of itself, and typically moves a centre by 0.1 eV, or by 0.3 for an early metal's d and 0.7 for a metal's p."}, "notes": ["Our DFT code projects the states on free atoms' orbitals, made orthogonal by Löwdin's method, and our own script averages over energy, so counts and shares are approximate.", "A shell's centre is the mean energy of the middle 80% of its filled states, over all its element's atoms, and its marks are the means around their 10% and 90% points. Its count includes its share of the bonds, so a formally empty shell has one too.", "What a shell has below the lowest energy that is counted, as in the 2s bands of N, O and F, is left out, so its count can be short.", "Energies are from the valence-band top, and states are counted down to −12 eV, or −17 for As 4s. A shell may have gaps between its marks, so its centre is a mean and needn't be a level. Weight in a distant band can pull a mark far out, and the centre too.", "The shares of the highest filled and the lowest empty state are means over any states that are degenerate with them. Those within 0.3 eV can differ, since a flatter band nearby can outweigh that state.", "The rest of the states lies in shells that aren't named, such as most elements' outer s, or in no orbital, as between the atoms. Most metals' empty p shells aren't projected on, so their neighbours' counts and shares take in part of that weight.", "The remaining notes are on the crystal's structure and ground state.", "The gap in r²SCAN is typically 20 to 30% too narrow, by our tests."], "structure": {"cell": {"a": 9.836, "b": 8.809, "c": 5.257, "beta": 107.16}, "sites": [["Li", "4e", 0, 0.1116, 0.25], ["Si", "8f", 0.2171, 0.404, 0.2373], ["As", "4e", 0, 0.7408, 0.25], ["O", "8f", 0.1077, 0.1142, 0.6562], ["O", "8f", 0.1324, 0.2486, 0.1394], ["O", "8f", 0.1763, 0.4744, 0.4916]], "relaxed_in": "r²SCAN", "starting_structure": "a calculated one from the Alexandria database"}, "values": {"filled_shells": {"Si 3p": {"electrons_per_atom": 0.9, "centre_eV": -5.59, "lower_mark_eV": -8.3, "upper_mark_eV": -2.8}, "As 4s": {"electrons_per_atom": 1.5, "centre_eV": -7.05, "lower_mark_eV": -10.8, "upper_mark_eV": -0.2}, "As 4p": {"electrons_per_atom": 1.6, "centre_eV": -4.6, "lower_mark_eV": -6.8, "upper_mark_eV": -0.3}, "O 2p": {"electrons_per_atom": 5.1, "centre_eV": -3.74, "lower_mark_eV": -7.6, "upper_mark_eV": -1.5}}, "shares_within_0.3_eV_of_the_valence_band_top_percent": {"O 2p": 63, "As 4s": 19, "As 4p": 13, "Si 3p": 1, "the rest": 3}, "shares_within_0.3_eV_of_the_conduction_band_bottom_percent": {"As 4p": 62, "O 2p": 17, "Si 3p": 3, "the rest": 18}, "shares_of_the_highest_filled_state_percent": {"O 2p": 64, "As 4s": 20, "As 4p": 12, "Si 3p": 2, "the rest": 2}, "shares_of_the_lowest_empty_state_percent": {"As 4p": 62, "O 2p": 14, "Si 3p": 2, "the rest": 22}}, "ground_state": {"method": "r²SCAN", "program": "our DFT code", "energy_above_hull_meV_per_atom": 54, "magnetic_order": "none"}, "run_times": {"this_property": ["Our DFT code, r²SCAN single point with density of states (20 atoms, 80 k-points, 891-point k-mesh for the density of states): 35 s on 16 vCPUs (Intel Xeon)."]}}